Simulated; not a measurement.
{"formula": "AlVSbO6", "space_group": "P4_2nm", "property": "electric field gradients and quadrupole couplings", "method": {"name": "r²SCAN+U (U = 1 eV on V)", "program": "dft", "known_error": "In our tests on 74 crystals, none a known magnet or with a U, 83 quadrupole couplings lay typically 10% from the measured ones, but small ones can be far off, and in four salts with nearly degenerate d orbitals Fe's Mössbauer splittings were mostly 1.6 to 3 times too large."}, "notes": ["The gradients are for atoms at rest. Vzz is the tensor's principal value of largest size. A coupling is the size of eQVzz/h, for the isotope's tabulated quadrupole moment Q (Stone, IAEA, INDC(NDS)-0833, 2021). A site's number counts its element's sites in the structure's order.", "Spin–orbit coupling is left out, which can move the gradients at and beside Sb. In our tests it moved some heavy elements' by next to nothing, and Bi's in Bi₂Se₃ by over half.", "The gradients are those of the magnetic state, whose order, uneven filling of the orbitals or slight distortion can give a site a gradient or an asymmetry that the structure's symmetry forbids. Where it makes a site's atoms differ, the largest is given. An NQR line leaves out the hyperfine field of that order, which would split it.", "The remaining notes are on the crystal's structure and ground state.", "r²SCAN+U can choose the wrong magnetic order, or give one to a crystal that really has none.", "A U can give moments to a compound with one d electron that really has none, as it does the metal SrVO₃, and VO₂, whose ions really pair."], "caution": "Some of these results are doubtful; see the notes after them.", "structure": {"cell": {"a": 4.498, "c": 8.955}, "sites": [["Al", "2a", 0, 0, 0], ["V", "2a", 0, 0, 0.3317], ["Sb", "2a", 0, 0, 0.6652], ["O", "4c", 0.1896, 0.1896, 0.1627], ["O", "4c", 0.1985, 0.1985, 0.8369], ["O", "4c", 0.2003, 0.2003, 0.4958]], "relaxed_in": "r²SCAN+U (U = 1 eV on V)", "starting_structure": "a guess, made by putting other elements into another crystal's structure, and relaxing or resizing it with learned potentials"}, "values": {"sites": {"Al": {"Vzz_1e21_V_per_m2": 0.66, "asymmetry": 0.34, "isotope": "27Al", "quadrupole_coupling_size_MHz": 2.34, "highest_NQR_line_MHz": 0.687}, "V": {"Vzz_1e21_V_per_m2": 9.02, "asymmetry": 0.21, "isotope": "51V", "quadrupole_coupling_size_MHz": 11.3, "highest_NQR_line_MHz": 2.42}, "Sb": {"Vzz_1e21_V_per_m2": 4.39, "asymmetry": 0.39, "Vzz_axis": "at right angles to c", "isotope": "121Sb", "quadrupole_coupling_size_MHz": 57.7, "highest_NQR_line_MHz": 16.8}, "O1": {"Vzz_1e21_V_per_m2": 7.28, "asymmetry": 0.77, "isotope": "17O", "quadrupole_coupling_size_MHz": 4.5, "highest_NQR_line_MHz": 1.24}, "O2": {"Vzz_1e21_V_per_m2": -7.93, "asymmetry": 0.86, "isotope": "17O", "quadrupole_coupling_size_MHz": 4.91, "highest_NQR_line_MHz": 1.33}, "O3": {"Vzz_1e21_V_per_m2": -7.36, "asymmetry": 0.86, "isotope": "17O", "quadrupole_coupling_size_MHz": 4.56, "highest_NQR_line_MHz": 1.23}}}, "ground_state": {"method": "r²SCAN+U", "program": "dft", "energy_above_hull_meV_per_atom": 0, "magnetic_order": "antiferromagnetic"}, "notes_on_the_results": {"notes": ["By Löwdin's projections, Sb's p orbital along the axis of Vzz holds 0.57 electrons, and the two across it 0.58 each on average. These counts move charge from anions to cations, so they compare only between sites with like neighbours, and to about 0.03 electron. In our tests an imbalance of under 0.2 electron followed the gradient poorly.", "Where the asymmetry is near 1, Vzz's sign and axis say little.", "The remaining notes are on the crystal's structure and ground state.", "The electrons with a U may settle in several states, and this is the lowest that a search found in this cell."]}, "run_times": {"this_property": ["r²SCAN+U single point with electric field gradients (18 atoms, 216 k-points, spin-polarised): 25 s on 16 vCPUs (AMD EPYC).", "r²SCAN+U single point (18 atoms, 216 k-points, spin-polarised): 26 s on 16 vCPUs (AMD EPYC).", "Together these used 14 vCPU-minutes."]}}